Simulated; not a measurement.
{"fragment": "CHCHCHCHCHO", "formula": "C5H5O", "face": "Rh(111)", "about": "Part of a network of reactions for the thermal atomic layer deposition of Rh on itself. The slab was cut from the crystal at rev-vdW-DF2's lattice (a = 3.811 Å), and is 6.6 Å thick, with its lowest 50% of atoms held. In rev-vdW-DF2's tests of this slab with Cl, CO and an adatom, a finer k-mesh than the energies' moved an energy of adsorption by up to 0.01 eV (0.6%), a wider cell (where the site was the same) by 0.04 eV (2.1%), and more held layers by 0.06 eV (3.0%), where the percentages are of those energies' mean size. The clean slab has no moment in rev-vdW-DF2, but r²SCAN+rVV10 has a magnetic state that is 3 meV an atom lower, which isn't used.", "method": "Plane-wave PAW DFT. rev-vdW-DF2 made the structures and vibrations, from starts that learned potentials proposed, and r²SCAN+rVV10, optB88-vdW and RPBE are single points on those structures. optB88-vdW is close kin to rev-vdW-DF2, so their agreement shows little, and RPBE has no dispersion, so it binds large fragments too weakly. A star marks what is adsorbed. Each fragment is alone in its cell on a clean face, where a film that grows is crowded and rough. Energies are electronic, with no zero-point energy unless they say so. The slab is Rh64, with its lowest 32 atoms held, in a cell of 1.01 nm² by 22.5 Å, with a dipole correction. Its k-mesh is 2×2 shifted for structures and 3×3 shifted for energies, which are extrapolated from a Gaussian smearing of 0.2 eV. Each energy had a search for lower electronic states. rev-vdW-DF2's also tested for a magnet, and the other methods have spin only where it found one. Free molecules and solids were relaxed in rev-vdW-DF2 too, in cells and meshes of their own, and each method has one cutoff for them and the slab. Atoms count as bonded within 1.22 times the sum of their covalent radii plus 0.1 Å, and hollows of different stacking aren't told apart. Wavenumbers are with the slab held still, so by the reduced mass the stretch of a bond to one of its atoms is too low, by up to about half where that atom is much the lighter.", "search": "The learned potential PET-MAD relaxed 112 starts, which were made by docking it at random sites. It then tried 96 changes to the lowest. Another learned potential relaxed 144 more starts. DFT relaxed 5 of the proposed structures.", "known_errors": ["Against 9 binding energies of H, O and small molecules on Ru, Rh and Ir, derived from measurements, the mean absolute error was 0.33 eV (29% of the mean size) in rev-vdW-DF2, 0.49 (43%) in r²SCAN+rVV10, 0.33 (29%) in optB88-vdW and 0.29 (25%) in RPBE. In rev-vdW-DF2, all of them were too strong. RPBE's error is mostly that of NH₃ and two alkanes, which it binds too weakly or not at all. In rev-vdW-DF2, 7 differences between them of over 0.2 eV (0.61 on average) were 25% off, and 100% had the right sign. So rev-vdW-DF2 missed our pass mark (0.2 eV and 25%, with differences under 50% off and 85% right in sign). Trends between faces are barely tested. No measured case had a halogen, a precursor or a large ligand, or was on Mo or a compound.", "A random 75 early fragments were searched again, about three times as hard and from another seed. In rev-vdW-DF2 that found a state over 0.1 eV lower (3% of a mean formation energy) in 6 of them, by at most 0.8 eV. The larger ones among them had had about 50 to 65 starts on PET-MAD, where later ones have 112."], "first_starts_that_became_something_else_on_PET-MAD": {"cyclo[CH(O)CHCHCHCH]*": 2, "CHCCHCHCHO* + H*": 1, "cyclo[CHCHCHCHCHO]*": 1, "CCHCHCHCHO* + H*": 1, "others": 1}, "formation_energy_eV": {"reaction": "5 CH4(g) + H2O(g) → CHCHCHCHCHO* + 8.5 H2(g)", "rev-vdW-DF2": 4.41, "r²SCAN+rVV10": 4.75, "optB88-vdW": 4.46, "RPBE": 6.81, "range": "2.40 eV, 47% of their mean size (0.34 eV without RPBE)", "signs": "agree"}, "in_rev-vdW-DF2": {"bonded": "C to 2 Rh; C to 1 Rh (×4); O to 2 Rh", "bonds_to_the_slab_Å": {"C1–Rh(s)": [2.04, 2.06], "C3–Rh(s)": [2.2], "C5–Rh(s)": [2.15], "C7–Rh(s)": [2.16], "C9–Rh(s)": [2.21], "O11–Rh(s)": [2.16, 2.27]}, "own_bonds_Å": {"C1–C3": 1.46, "C3–C5": 1.43, "C5–C7": 1.46, "C7–C9": 1.42, "C9–O11": 1.35}, "bader_charge_e": -0.61, "bader_charges_e": {"C1": -0.23, "C3": -0.07, "C5": -0.06, "C7": -0.07, "C9": 0.53, "O11": -0.99}, "work_function_eV": {"clean": 5.43, "with_it": 4.65}, "d_band_centre_of_the_bonded_atoms_when_clean_eV": -1.77, "largest_move_of_a_slab_atom_Å": 0.15, "wavenumbers_cm-1": "124 150 193 249 284 352 366 384 434 504 547 595 648 709 795 803 853 894 910 986 1060 1102 1165 1201 1285 1338 1357 1428 2942 2990 3000 3032 3035", "poses_and_their_eV_above_it_on_the_structures_mesh": [["C to 2 Rh; C to 1 Rh (×4); O to 2 Rh", 0.0], ["C to 2 Rh (×2); C to 1 Rh (×3); O to 1 Rh", 0.16], ["C to 2 Rh (×2); C to 1 Rh (×3); O to 1 Rh", 0.17], ["C to 2 Rh; C to 1 Rh (×4); O to 1 Rh", 0.18], ["C to 3 Rh; C to 1 Rh (×3); O to 1 Rh", 0.34]], "structure_Å": "C1 0.00 0.00 1.64; H2 -0.10 -0.84 2.36; C3 -0.30 1.35 2.11; H4 -1.26 1.51 2.61; C5 0.66 2.42 2.17; H6 0.33 3.37 2.62; C7 2.09 2.14 2.17; H8 2.42 1.19 2.60; C9 3.08 3.15 2.07; H10 4.08 2.97 2.50; O11 2.81 4.44 1.80; Rh(s) 1.35 -0.13 0.12; Rh(s) -1.33 -0.12 0.07; Rh(s) -0.02 2.30 0.13; Rh(s) 2.74 2.19 0.11; Rh(s) 1.37 4.63 0.05; Rh(s) 4.04 4.62 0.03"}, "run_times": ["a search for a fragment's poses with the learned potential PET-MAD (75 atoms): 434 s on 16 vCPUs (AMD EPYC).", "relaxations with a learned potential, and not DFT (75 atoms): 21 s on one shared H100.", "rev-vdW-DF2 relaxation of a slab, 6 runs (64 to 75 atoms): 27 to 95 s each on 16 vCPUs (AMD EPYC).", "rev-vdW-DF2 single point on a slab, with a search for lower electronic states, 3 runs (64 to 75 atoms): 21 to 254 s each on 16 vCPUs (AMD EPYC).", "r²SCAN+rVV10 single point on a slab, with a search for lower electronic states, 2 runs (64 to 75 atoms): 103 to 109 s each on 16 vCPUs (AMD EPYC).", "optB88-vdW single point on a slab, with a search for lower electronic states, 2 runs (64 to 75 atoms): 43 to 56 s each on 16 vCPUs (AMD EPYC).", "RPBE single point on a slab, with a search for lower electronic states, 2 runs (64 to 75 atoms): 26 to 30 s each on 16 vCPUs (AMD EPYC).", "rev-vdW-DF2 force constants of an adsorbate by finite differences in the DFT code, 2 runs (75 atoms): 383 to 405 s each on 16 vCPUs (AMD EPYC)."]}